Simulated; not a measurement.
{"formula": "Hf3ZrAg2", "space_group": "P4mm", "property": "relaxed structure and formation energy", "method": {"name": "r²SCAN", "program": "dft", "known_error": "On alloys and other crystals with few anions or none in our tests, it missed measured formation enthalpies by 0.05 eV per atom and volumes by 1.5% on average. Its competing phases and elements may have used one too. Put on one zero, their energies agreed within 0.13 meV per atom in nine of ten, but about one magnetic run in fifty ended in another state."}, "notes": ["A learned potential took the relaxation's first steps, and DFT finished it. No distortion of lower symmetry was looked for, except any that an order of spins or orbitals brings, so the crystal may be unstable against one.", "The values with spin–orbit coupling rest on a further run, with no atom moved. All the others leave it out.", "The hull is built from a list of measured and predicted phases of these elements, in the same method. Most of those were relaxed by a learned potential and then loosely by DFT, which in a few left the potential's cell as it was.", "In our tests the cohesive energies of 22 transition metals missed by 0.4 eV per atom on average, and a compound carries its elements' errors in proportion.", "The states at the Fermi level are averaged over about 0.1 eV.", "A label such as Hf1 counts that element's sites, in the structure's order.", "The formation energy is relative to hcp Hf, ω-Zr (lower in r²SCAN than its usual form) and fcc Ag.", "Our list of phases has no other structure of this formula, so none was compared."], "values": {"formation_energy_eV_per_atom": -0.104, "energy_above_hull_meV_per_atom": 0, "cohesive_energy_eV_per_atom": 5.19, "band_gap_eV": 0.0, "states_at_fermi_level_per_eV_per_atom": 0.4, "unenhanced_sommerfeld_coefficient_mJ_per_K2_per_mol_of_atoms": 0.95, "density_g_per_cm3": 11.28, "volume_Å3_per_atom": 20.67, "magnetic_order": "none", "formation_energy_with_spin_orbit_eV_per_atom": -0.105, "band_gap_with_spin_orbit_eV": 0.0, "states_at_fermi_level_with_spin_orbit_per_eV_per_atom": 0.39, "dimensions_of_bonding": 3, "is_polar": true, "nearest_neighbours_Å": {"Hf–Ag": 2.98, "Zr–Ag": 3.05}, "neighbours": {"Hf1": "4 Ag at 2.99 Å, 4 Zr at 3.08 Å and 4 Hf at 3.22 Å [cuboctahedron]", "Hf2": "4 Ag at 3.00 Å and 8 Hf (4 at 3.05 and 4 at 3.22 Å) [cuboctahedron]", "Hf3": "4 Ag at 2.98 Å and 8 Hf (4 at 3.05 and 4 at 3.22 Å) [cuboctahedron]", "Zr": "4 Ag at 3.05 Å, 4 Hf at 3.08 Å and 4 Zr at 3.22 Å [cuboctahedron]", "Ag1": "4 Hf at 2.98 Å, 4 Zr at 3.05 Å and 4 Ag at 3.22 Å [cuboctahedron]", "Ag2": "8 Hf (4 at 2.99 and 4 at 3.00 Å) and 4 Ag at 3.22 Å [cuboctahedron]"}, "lowest_mixture_of_other_formulas": [{"formula": "Hf2Ag", "space_group": "I4/mmm", "share_of_atoms": 0.5, "formation_energy_eV_per_atom": -0.105, "structure_is_from": "the Materials Project"}, {"formula": "HfZrAg", "space_group": "I4mm", "share_of_atoms": 0.5, "formation_energy_eV_per_atom": -0.103, "structure_is_from": "OQMD"}], "energy_above_that_mixture_meV_per_atom": 0}, "structure": {"cell": {"a": 3.222, "c": 11.944}, "sites": [["Hf", "1a", 0, 0, 0], ["Hf", "1a", 0, 0, 0.3256], ["Hf", "1b", 0.5, 0.5, 0.4955], ["Zr", "1b", 0.5, 0.5, 0.8261], ["Ag", "1a", 0, 0, 0.6559], ["Ag", "1b", 0.5, 0.5, 0.162]], "relaxed_in": "r²SCAN", "before_relaxation": {"source": "a calculated one from the Open Quantum Materials Database", "space_group": "P4mm", "cell": {"a": 3.232, "c": 11.926}, "sites": [["Hf", "1a", 0, 0, 0], ["Hf", "1a", 0, 0, 0.3269], ["Hf", "1b", 0.5, 0.5, 0.4961], ["Zr", "1b", 0.5, 0.5, 0.8273], ["Ag", "1a", 0, 0, 0.6572], ["Ag", "1b", 0.5, 0.5, 0.1624]]}}, "notes_on_the_results": {"notes": ["The relaxed crystal is itself among the listed phases, one from OQMD.", "No lower state came from starting with parallel spins."]}, "run_times": {"relaxation_and_ground_state": ["The learned potential PET-MAD, first guess at the structure, which DFT may not use (6 atoms): 14 s on 4 vCPUs (AMD EPYC).", "r²SCAN single point, 5 runs (6 atoms): from 13 s (256 k-points, light settings) to 22 s (726 k-points) on 4 vCPUs (AMD EPYC), summing to 85 s.", "r²SCAN relaxation (6 atoms, 288 k-points, 5 steps): 23 s on 4 vCPUs (AMD EPYC).", "r²SCAN single point with band energies (6 atoms, 392 k-points, bands at 168 k-points): 32 s on 4 vCPUs (AMD EPYC).", "r²SCAN single point with density of states (6 atoms, 243 k-points, 1,944-point k-mesh for the density of states): 22 s on 4 vCPUs (AMD EPYC).", "r²SCAN+SOC single point with density of states (6 atoms, 243 k-points, 1,944-point k-mesh for the density of states): 33 s on 16 vCPUs (AMD EPYC).", "Together these used 21 vCPU-minutes."]}}